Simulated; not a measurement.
{"formula": "AgIn2SbTe2", "space_group": "I-4m2", "property": "Pockels effect", "method": {"name": "r²SCAN perturbation theory for χ⁽²⁾, the Raman tensors and the Born charges, and r²SCAN+rVV10 finite displacements for the vibrations at Γ, in a clamped cell at 0 K and at low optical frequency", "program": "The DFT code, with our own scripts for combining those by Veithen, Gonze and Ghosez's formula", "known_error": "The error of these figures isn't known, since our tests against measurement counted no such run."}, "notes": ["The remaining notes are on the crystal's structure and ground state.", "r²SCAN+rVV10 puts Cu's and Ag's filled d levels too high, so such a compound's gap is typically 0.6 to 1.1 eV too narrow, and can close.", "With spin–orbit coupling a gap in r²SCAN+rVV10 is usually too narrow, so it needn't be nearer the real one than the gap without."], "caution": "Some of these results are doubtful; see the notes after them.", "values": {"largest_r_pm_per_V": null, "largest_n3r_pm_per_V": null, "largest_n3r_over_the_permittivity_along_the_field_pm_per_V": null}, "structure": {"cell": {"a": 4.562, "c": 19.532}, "sites": [["Ag", "2a", 0, 0, 0], ["In", "4e", 0, 0, 0.3338], ["Sb", "2c", 0, 0.5, 0.25], ["Te", "4f", 0, 0.5, 0.5804]], "relaxed_in": "r²SCAN+rVV10", "starting_structure": "a calculated one, made by putting other elements into a structure from the Materials Project or the Crystallography Open Database and relaxing it with the learned potential PET-OMat"}, "ground_state": {"method": "r²SCAN+rVV10", "program": "dft", "energy_above_hull_meV_per_atom": 17, "magnetic_order": "none"}, "notes_on_the_results": {"notes": ["This run failed a check, so its figures are only in these notes, as calculated, and aren't given as values. In r²SCAN+rVV10 the gap is only 0.12 eV, which is too small for us to rely on a response of third order. In r²SCAN+rVV10 the least direct gap is only 0.12 eV, which is too small for us to rely on a response of third order. In r²SCAN+rVV10 the least direct gap is only 0.12 eV, which is too small for us to rely on the response to a field.", "The electrons' response keeps r²SCAN's own gap, which is about 0.1 eV on its k-mesh, though a mesh can miss the band edges. The cell is clamped, as above its acoustic resonances, so the part that a piezoelectric strain adds is left out.", "r in pm/V, with its electrons' and its ions' parts in brackets, and x, y and z along a, b and c: r₁₃ = −15.6 (−16.3, +0.71), r₅₁ = −15.2 (−17.5, +2.34), and symmetry gives the rest.", "The largest coefficient for any polarisation of the light and direction of the field is 17.7 pm/V, for light polarised at θ = 55° from z and φ = 0° from x, and a field at θ = 53° from z and φ = 0° from x. The clamped permittivity along that field is 15.4.", "Of that coefficient, taken as positive, the electrons give +19.7 pm/V and the ions −2.04. The ions' largest parts come from the vibrations at 154 cm⁻¹ (−1.29 pm/V, with its kinetic energy 52% on Te and 47% on In), 179 cm⁻¹ (−0.56 pm/V, with 54% on Sb and 46% on In) and 132 cm⁻¹ (+0.54 pm/V, with 55% on Te and 44% on Ag).", "The electrons' refractive index n at low frequency is 3.634 for light polarised across c and 3.503 along it. A field E changes the refractive index n by −n³rE/2.", "The product n³r reaches 820 pm/V, for about the same light and field as r.", "The ratio of n³r to the clamped permittivity along the field reaches 54.4 pm/V, for light polarised at θ = 66° from z and φ = 0° from x, and a field at θ = 34° from z and φ = 0° from x. There n is 3.611, the clamped permittivity is 14.7, and r is 17.0 pm/V, of which the electrons give +18.5 pm/V and the ions −1.46. The ions' largest parts come from the vibrations at 154 cm⁻¹ (−0.70 pm/V, with its kinetic energy 52% on Te and 47% on In) and 181 cm⁻¹ (−0.49 pm/V, with 54% on In and 39% on Sb).", "Spin–orbit coupling, which this response leaves out, closes the crystal's calculated gap, and if it closes the real one these values don't hold."]}, "run_times": {"this_property": ["r²SCAN DFPT Raman tensors and χ⁽²⁾ with their ground state (6 atoms, 5×5×5 k-mesh, 10×10×10 k-mesh for the density and further k-points of its own for the field's response): 12 min on 16 vCPUs (AMD EPYC).", "r²SCAN+rVV10 finite-difference Γ-point phonons with their ground state (6 atoms, 243 k-points): 56 s on 16 vCPUs (AMD EPYC).", "r²SCAN DFPT permittivity and Born charges with their ground state (6 atoms, 243 k-points, 1,125-point k-mesh for the density and further k-points of its own for the field's response): 56 s on 16 vCPUs (AMD EPYC).", "Together these used 3.6 vCPU-hours."]}}